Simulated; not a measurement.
{"formula": "AgZnGa4", "space_group": "P2/c", "property": "Bader charges", "method": {"name": "r²SCAN, with Bader's analysis of the density", "program": "our DFT code", "known_error": "In our tests on over 100 crystals, our DFT code's and VASP's mean charges of an element differed by 0.01 e in the median, and by about 0.3 e at most, in perchlorates, where our DFT code's match a calculation with all the electrons."}, "notes": ["Sites are numbered by element in the order of the structure's list, and are given only where an element's atoms differ by 0.05 e or more.", "A Bader charge is not an oxidation state: in a salt it's usually smaller, and in an alloy it also counts how the atoms share the space.", "Our own script averages the atoms' charges, and gives any maximum of the density on a bond between two like atoms of a non-metal or metalloid to those atoms.", "Electrons between the atoms, as in an electride, count as an atom's unless the density has a maximum there."], "caution": "The crystal's structure or ground state is in some doubt; see the notes after the results.", "structure": {"cell": {"a": 9.408, "b": 4.343, "c": 5.241, "beta": 103.82}, "sites": [["Ag", "2e", 0, 0.1246, 0.25], ["Zn", "2f", 0.5, 0.3808, 0.25], ["Ga", "4g", 0.1724, 0.3757, 0.948], ["Ga", "4g", 0.3413, 0.1256, 0.5741]], "relaxed_in": "r²SCAN", "starting_structure": "a calculated one from the Alexandria database"}, "values": {"mean_charges_e": {"Ag": -0.2, "Zn": 0.07, "Ga": 0.03}, "charges_of_unlike_sites_e": {"Ga1": 0.1, "Ga2": -0.03}, "mean_basin_volumes_Å3": {"Ag": 19.0, "Zn": 15.4, "Ga": 17.4}}, "ground_state": {"method": "r²SCAN", "program": "our DFT code", "energy_above_hull_meV_per_atom": 114, "magnetic_order": "none"}, "notes_on_the_results": {"notes": ["The remaining notes are on the crystal's structure and ground state.", "The crystal's relaxation moved far from the starting structure."]}, "run_times": {"this_property": ["Our DFT code, r²SCAN single point with Bader charges (12 atoms, 432 k-points): 21 s on 16 vCPUs (AMD EPYC)."]}}